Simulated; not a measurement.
{"formula": "BaNb4O6", "space_group": "P4/mmm", "property": "pair of antisites", "of": {"defect": "Ba and Nb on each other's sites", "ends_as": "another defect, in which an exchanged atom lies far from the site that it was given", "charge": 0}, "method": {"name": "r²SCAN supercell, relaxed in a fixed cell", "program": "dft", "known_error": "It wasn't checked against measurement; in seven tests a larger cell changed it by up to 0.34 eV, and may change it by more where the two atoms aren't neighbours or leave their sites."}, "notes": ["Two nearby atoms of unlike elements, from among Ba and Nb, were exchanged in a supercell of 66 atoms that repeats every 9.4 Å, and all atoms were relaxed in the fixed cell.", "An element's sites are numbered in the order in which the structure lists them."], "caution": "Some of these results are doubtful; see the notes after them.", "structure": {"cell": {"a": 4.192, "c": 8.215}, "sites": [["Ba", "1a", 0, 0, 0], ["Nb", "2e", 0, 0.5, 0.5], ["Nb", "2h", 0.5, 0.5, 0.2536], ["O", "1b", 0, 0, 0.5], ["O", "1c", 0.5, 0.5, 0], ["O", "4i", 0, 0.5, 0.243]], "relaxed_in": "r²SCAN", "starting_structure": "a calculated one from the Materials Project"}, "values": {"energy_to_exchange_two_nearby_atoms_eV": 7.05}, "ground_state": {"method": "r²SCAN", "program": "dft", "energy_above_hull_meV_per_atom": 0, "magnetic_order": "none"}, "notes_on_the_results": {"notes": ["The cheapest pair is Ba–Nb2 (3.62 Å), whose exchange takes 7.05 eV.", "The exchanged Nb ends 1.3 Å from the site that it was given, so the energy is that of what the swap turns into, and not of a plain pair of antisites. The distances that shorten by 0.4 Å or more, to under 3.6 Å, are 1 Nb–O from 2.96 to 1.72 Å, 2 Ba–Nb from 4.18 to 3.26 Å, 4 Nb–O from 2.93 to 2.09 Å, 4 Nb–Nb from 3.62 to 3.13 Å, 2 Nb–O from 4.68 to 3.41 Å, 1 O–O from 4.19 to 2.92 Å and 6 more, which may include new bonds. Besides, 1 Nb, 1 Ba and 1 O move by 1.0 to 2.6 Å.", "A learned potential (PET-OMat) gave DFT its first guess. It also pushed the atoms around this pair to look for other minima, and the lowest that it reached in that way led DFT to the form that counts. A further pair was relaxed only with that potential, which puts Ba–Nb1 (4.61 Å) higher, though it can misrank them."]}, "run_times": {"this_property": ["The learned potential PET-OMat, relaxations of a supercell with an antisite pair (66 atoms, 2 defect positions): 55 s on 16 vCPUs (AMD EPYC).", "r²SCAN relaxation in a fixed cell, 2 runs (66 atoms, 3×3×3 k-mesh): 6.7 min (10 steps) and 8.0 min (5 steps) on 16 vCPUs.", "r²SCAN single point, 4 runs: from 59 s (11 atoms, 960 k-points) to 6.7 min (66 atoms, 3×3×3 k-mesh, spin-polarised) on 16 vCPUs, summing to 20 min.", "r²SCAN single point (11 atoms, 162 k-points): 6 s on 4 vCPUs (AMD EPYC).", "Together these used 9.6 vCPU-hours.", "Its runs, timed or not, include those on the perfect crystal."]}}